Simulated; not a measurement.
{"formula": "Ca4BiAsO", "space_group": "I4mm", "property": "refractive index and optical absorption", "method": {"name": "r²SCAN with spin–orbit coupling, by independent particles, with the shift that would give HSE06's gap without the coupling, and without excitons, local fields or phonons", "program": "dft", "known_error": "In our tests it missed 15 measured gaps of compounds of Tl, Pb or Bi by 0.4 eV on average, mostly too low, and eight refractive indices were 4% too high."}, "notes": ["Each transition is smeared by 0.1 eV, which limits how well an onset is placed.", "The remaining notes are on the crystal's structure and ground state.", "Without spin–orbit coupling, the gap in r²SCAN of a compound of Pb, Bi or Po can be far wider than the real one, as it is in PbTe and Bi₂Te₃.", "With spin–orbit coupling a gap in r²SCAN is usually too narrow, so it needn't be nearer the real one than the gap without."], "caution": "Some of these results are doubtful; see the notes after them.", "structure": {"cell": {"a": 4.613, "c": 16.346}, "sites": [["Ca", "2a", 0, 0, 0], ["Ca", "2a", 0, 0, 0.348], ["Ca", "4b", 0, 0.5, 0.1556], ["Bi", "2a", 0, 0, 0.8023], ["As", "2a", 0, 0, 0.5283], ["O", "2a", 0, 0, 0.142]], "relaxed_in": "r²SCAN", "starting_structure": "a calculated one from the Open Quantum Materials Database"}, "values": {"refractive_index_at_long_wavelengths": 2.76, "electronic_permittivity": 7.63, "refractive_index_at_589_nm": 3.24, "refractive_index_at_589_nm_by_polarisation": {"across c": 3.29, "along c": 3.14}, "birefringence_at_long_wavelengths": 0.07, "birefringence_at_589_nm": 0.148, "abbe_number": null, "onset_of_direct_absorption_at_1_per_μm_eV": 1.54, "onset_above_band_gap_eV": 0.2, "onset_of_direct_absorption_at_10_per_μm_eV": 2.43, "direct_absorption_at_589_nm_per_μm": 5.3, "efficiency_of_an_ideal_solar_cell_0.5_μm_thick_by_direct_absorption_percent": 25.3}, "ground_state": {"method": "r²SCAN", "program": "dft", "energy_above_hull_meV_per_atom": 2, "magnetic_order": "none"}, "notes_on_the_results": {"notes": ["Every transition is moved up by 0.31 eV, which without the coupling would make the least direct gap 1.94 eV, as in HSE06. The coupling narrows r²SCAN's least direct gap by 0.43 eV, to 1.19 eV, which the shift makes 1.51 eV. It narrows r²SCAN's band gap by 0.41 eV, and the same change turns the 1.74 eV in HSE06 into 1.33 eV.", "Some polarisation reaches 1 per μm at 1.51 eV, and at 2.25 eV all of them do, a spread of 0.74 eV. By axis, it is first reached at 1.51 eV across c and 2.25 eV along c.", "Up to 9 eV, the mean ε₂, smoothed by 0.1 eV, has a peak of 12 at 3.9 eV.", "Light of 589 nm lies above the direct gap, so the index there is the real part of a complex one, which we haven't tested and which can change fast with the wavelength. The mean index rises by 0.2526 from 656 to 486 nm, for an Abbe number of 8.9, which doesn't count, since the crystal absorbs at or near those wavelengths.", "Sunlight (AM1.5G) offers 35.1 mA/cm² above the band gap of 1.33 eV, of which a film 500 nm thick on a mirror, with no reflection at its front, absorbs 26.7 by direct transitions. With only the radiative loss of a perfect absorber with that gap, a film's efficiency would be 25.3%.", "Without the coupling, by the same functional and shift, absorption would reach 1 per μm at 1.94 eV, which is 0.20 eV above its band gap of 1.74 eV; the spread between polarisations would be 0.60 eV; at 589 nm the absorption would be 4.8 per μm and the index 3.25; a film's efficiency would be 20.8%."]}, "run_times": {"this_property": ["r²SCAN single point (7 atoms, 75 k-points): 7 s on 4 vCPUs (AMD EPYC).", "HSE06 single point with band energies (7 atoms, 147 k-points, bands at 3 k-points): 43 s on 16 vCPUs (AMD EPYC).", "r²SCAN+SOC single point with band energies (7 atoms, 75 k-points, with a search for the band edges over many further k-points): 10 s on 16 vCPUs (AMD EPYC).", "r²SCAN+SOC single point with independent-particle optics (7 atoms, 147 k-points, 18,375-point k-mesh for the optics, 106 empty bands): 50 min on 32 vCPUs (AMD EPYC).", "r²SCAN single point with independent-particle optics (7 atoms, 147 k-points, 18,375-point k-mesh for the optics, 53 empty bands): 3.9 min on 16 vCPUs (AMD EPYC).", "r²SCAN single point with independent-particle optics (7 atoms, 100 k-points, 53 empty bands, k·p interpolation between the k-points): 1.9 min on 4 vCPUs (AMD EPYC).", "Together these used 28 vCPU-hours."]}}